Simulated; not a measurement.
{"formula": "Zr2Ti3In3", "space_group": "Immm", "property": "magnetic moments under pressure", "method": {"name": "r²SCAN, from cells of slightly less and more volume with the shape and atoms relaxed, at 0 K", "program": "dft", "known_error": "In our tests of r²SCAN on three strongly magnetic metals, the net moment's fall with pressure was within 12% of the measured one in two of them, but three times too small in YFe₂, and in 29 crystals whose d ln m/d ln V was 1 or more, another meta-GGA found no magnetic order in half, and typically differed by a factor of two in the rest."}, "notes": ["The remaining notes are on the crystal's structure and ground state.", "r²SCAN can give a metal moments that are too large, or that the real one lacks, and can choose the wrong order."], "structure": {"cell": {"a": 4.204, "b": 4.371, "c": 17.735}, "sites": [["Zr", "4i", 0, 0, 0.2437], ["Ti", "2a", 0, 0, 0], ["Ti", "4j", 0.5, 0, 0.1163], ["In", "2c", 0.5, 0.5, 0], ["In", "4j", 0.5, 0, 0.3761]], "relaxed_in": "r²SCAN", "starting_structure": "a calculated one from the Alexandria database"}, "values": {"log_moment_slope_with_log_volume": 1.41, "hydrostatic_bulk_modulus_GPa": 97.1}, "ground_state": {"method": "r²SCAN", "program": "dft", "energy_above_hull_meV_per_atom": 52, "magnetic_order": "antiferromagnetic"}, "notes_on_the_results": {"notes": ["With 2% less and more volume (steps of 0.02 in ln V), and the shape and atoms relaxed, in the same magnetic order, the pressure changes by +2.02 and −1.86 GPa, which is a bulk modulus of 97.1 GPa. Each 1% of volume changes a by 0.34%, b by 0.38% and c by 0.29%.", "The integral of the spin density's size, which is 0.59 μB per atom, changes by −2.79% when squeezed and by +2.85% when stretched, so d ln m/d ln V is 1.41."]}, "run_times": {"this_property": ["r²SCAN relaxation in a fixed cell, 7 runs (16 atoms, 288 k-points, spin-polarised): from 25 s (1 step) to 54 s (4 steps) on 16 vCPUs (AMD EPYC), summing to 4.7 min."]}}